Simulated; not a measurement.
{"formula": "InN", "space_group": "F-43m", "property": "point defect", "of": {"defect": "Nd on In's site"}, "method": {"name": "HSE06 supercell at one k-point, with the atoms held where r²SCAN left them after a search in PBEsol, and corrected for its size, with the 4f electrons of Nd held in the core, as many as Nd³⁺ has", "program": "VASP 6.6.1, with our DFT code for the band gap and the permittivities, and pydefect 0.10.1 for the correction", "known_error": "This sort of defect wasn't checked systematically, but donors' levels deeper than 0.1 eV were 0.3 eV from measured ones on average, and anion vacancies' 0.5 eV; any level at which the 4f shell of Nd gains or loses an electron is missing, and so is any charge that needs one; those tests had no host whose gap r²SCAN closes."}, "notes": ["Charges from +2 to −2 were calculated, in a supercell of 54 atoms whose images lie 10.6 Å apart. There, at one mean-value k-point, away from Γ, VASP relaxed 16 defect structures with PBEsol, and then, with r²SCAN, the best at each charge that the defect held. A relaxation stops, often at its first step in the second functional, once it is predicted to gain under 4 meV more in the first or 8 meV in the second, and that gain is counted. One that runs out of steps may have up to 50 meV left. The size correction (after Kumagai and Oba) uses a static permittivity of 12.7, from our DFT code's perturbation theory with r²SCAN. That functional gives this crystal next to no gap, so the permittivity is a rough one, from a coarse k-mesh that avoids the points of high symmetry, and with the response to a field in HSE06.", "VASP then ran HSE06 on one of the defect's structures and on the perfect cell, with the atoms held. Those are the states that were stable in r²SCAN or might become so, and the hybrid hasn't tested any other charge. The valence-band top is the perfect cell's highest level, moved by r²SCAN's step from its k-point to the true top, and the gap of 0.5 eV is HSE06's by our DFT code.", "The 4f electrons of Nd are held in the core, so any band edge, level or trapping that they would bring is left out.", "An electron that might trap itself beside it wasn't sought. Only the nearest neighbours are listed, so longer bonds may be left out."], "caution": "Some of these results are doubtful; see the notes after them.", "structure": {"cell": {"a": 4.999}, "sites": [["In", "4a", 0, 0, 0], ["N", "4c", 0.25, 0.25, 0.25]], "relaxed_in": "r²SCAN", "starting_structure": "a calculated one from the Open Quantum Materials Database"}, "values": {"host_band_gap_eV": 0.47, "stable_charges": [0], "transition_levels": []}, "ground_state": {"method": "r²SCAN", "program": "our DFT code", "energy_above_hull_meV_per_atom": 13, "magnetic_order": "none"}, "notes_on_the_results": {"notes": ["The defect is neutral at every Fermi level, with no level found in the gap. No positive state was found to be stable in the gap. No negative state was found to be stable in the gap.", "Counting from the valence-band top, the study from r²SCAN's energies, in the same gap, has no level in the gap.", "At a charge of 0, it has 4 N at 2.33 Å, where In had 4 N at 2.16 Å.", "In r²SCAN the crystal's bands meet or nearly do, so its step to the valence-band top is rough.", "The remaining notes are on the crystal's structure and ground state.", "The crystal lies 13 meV per atom above another structure of this formula, a measured one (COD 1010169) in space group P6_3mc.", "The ground state's bands, in r²SCAN, touch or overlap only slightly, and that functional can close a real gap."]}, "run_times": {"this_property": ["Our DFT code, r²SCAN single point, 2 runs (2 atoms): 3 s (7×7×7 k-mesh) and 6 s (19×19×19 k-mesh) on 4 vCPUs (AMD EPYC).", "Our DFT code, HSE06 single point (2 atoms, 8×8×8 k-mesh): 4 s on 16 vCPUs (AMD EPYC).", "Our DFT code, HSE06 single point with band energies (2 atoms, 8×8×8 k-mesh, bands at 2 k-points): 9 s on 16 vCPUs (AMD EPYC).", "Our DFT code, r²SCAN single point with band energies (2 atoms, 8×8×8 k-mesh, bands at 4 k-points): 4 s on 4 vCPUs (AMD EPYC).", "Our DFT code, r²SCAN DFPT permittivity and Born charges with their ground state, stopped by an error (2 atoms, 6×6×6 k-mesh): 2 s on 16 vCPUs (AMD EPYC).", "Our DFT code, HSE06 DFPT permittivity and Born charges with their ground state (2 atoms, 6×6×6 k-mesh): 2.7 min on 16 vCPUs (Intel Xeon).", "Our DFT code, r²SCAN DFPT Γ-point phonons with their ground state (2 atoms, 6×6×6 k-mesh): 13 s on 4 vCPUs (AMD EPYC).", "pydefect, finite-size charge corrections, 18 runs: 2 to 3 s each on 4 vCPUs (AMD EPYC), summing to 37 s.", "Its runs, timed or not, include those on the perfect crystal, and the semilocal search for the defect's structures."]}}